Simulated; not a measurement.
{"material": "amorphous Al₆₂Si₃₈ oxynitride with 50% N", "nominal_atomic_percent": {"Al": 26.36, "N": 28.74, "O": 28.74, "Si": 16.16}, "how_its_cells_were_made": "The learned potential PET-MAD-S 1.6 cooled 6 melts of about 100 atoms (starting temperature 3700 to 4000 K) at 82 to 88 K/ps, with its pressure corrected to DFT's, to 45% of their starting temperature, and then to 300 K in a few ps. VASP, in r²SCAN+rVV10 without spin, then relaxed each glass's atoms and volume at 0 K. Springs kept the hot anions from pairing. So fast a quench leaves more disorder than a real glass has, and the composition may really crystallise or unmix.", "cell": "Number 4 of 6. One cell's values scatter about the glass's.", "atoms_in_the_cell": {"Al": 25, "N": 29, "O": 28, "Si": 17}, "structure": {"method": "A learned potential's quench, last relaxed in r²SCAN+rVV10 by our DFT code.", "cubic_cell_side_angstrom": 10.26, "positions_angstrom": {"Al": [[0.23, 9.88, 6.11], [3.39, 6.8, 2.76], [1.23, 7.03, 0.62], [5.42, 8.73, 4.15], [1.05, 1.52, 3.63], [8.61, 8.33, 0.32], [1.53, 8.51, 3.63], [1.24, 9.21, 8.98], [9.22, 2.16, 7.17], [6.57, 2.93, 1.38], [0.95, 7.22, 6.49], [0.25, 10.08, 1.11], [6.4, 8.73, 8.29], [3.45, 2.74, 2.13], [1.63, 2.12, 6.63], [7.31, 10.05, 2.47], [9.94, 4.74, 5.73], [7.39, 5.42, 1.31], [8.04, 3.8, 9.52], [4.37, 3.21, 6.11], [5.2, 1.43, 3.61], [5.53, 4.6, 8.57], [4.6, 5.2, 0.55], [3.89, 9.56, 9.89], [7.3, 0.68, 5.67]], "N": [[1.0, 5.41, 4.67], [7.42, 2.48, 6.43], [3.38, 3.91, 0.74], [3.7, 5.26, 3.72], [7.43, 2.04, 9.05], [5.57, 4.31, 5.38], [8.22, 5.11, 5.23], [1.32, 10.13, 2.68], [0.19, 8.4, 0.05], [6.05, 0.25, 7.24], [3.44, 8.53, 3.46], [9.95, 5.91, 7.26], [6.21, 4.38, 0.08], [8.3, 3.66, 1.16], [2.18, 2.95, 3.43], [6.59, 0.27, 4.06], [1.43, 6.99, 2.45], [3.97, 0.94, 2.38], [6.64, 5.46, 3.0], [9.75, 3.39, 8.75], [5.35, 3.1, 2.79], [4.96, 2.9, 7.89], [2.19, 2.92, 8.72], [4.53, 6.77, 1.34], [3.13, 0.95, 7.23], [7.15, 4.86, 7.71], [7.33, 7.13, 0.68], [1.31, 5.55, 9.73], [3.91, 5.49, 8.91]], "O": [[4.51, 9.21, 5.6], [8.8, 9.47, 1.77], [5.46, 8.79, 9.95], [8.82, 5.68, 9.41], [4.67, 1.63, 5.31], [2.57, 6.76, 6.88], [7.78, 7.69, 7.79], [0.59, 8.36, 5.09], [1.19, 0.89, 5.31], [7.01, 1.11, 1.23], [0.06, 3.09, 6.11], [6.76, 7.59, 4.61], [9.77, 2.12, 2.96], [0.61, 8.76, 7.43], [2.68, 3.61, 5.92], [7.76, 9.58, 9.49], [0.09, 4.73, 2.2], [8.92, 0.38, 6.21], [2.94, 9.04, 0.94], [0.39, 1.26, 7.84], [9.09, 6.71, 3.37], [5.99, 8.85, 2.29], [2.91, 8.4, 8.84], [1.45, 0.49, 9.9], [9.49, 1.03, 0.08], [4.27, 0.98, 9.68], [0.75, 2.76, 0.72], [5.13, 7.58, 7.73]], "Si": [[7.9, 0.83, 10.09], [7.63, 6.31, 4.1], [5.33, 4.61, 3.69], [3.65, 7.05, 8.03], [2.59, 4.39, 9.61], [3.06, 9.84, 2.35], [9.85, 3.24, 1.79], [5.81, 7.8, 1.02], [7.09, 4.19, 6.07], [3.59, 1.91, 8.56], [6.4, 1.88, 7.77], [0.29, 5.95, 3.2], [0.01, 5.04, 8.79], [0.65, 2.03, 9.44], [8.26, 6.2, 7.86], [4.45, 0.3, 6.38], [2.37, 4.33, 4.36]]}}, "density": {"method": "The volume that VASP's r²SCAN+rVV10 gave after the learned potential's quench.", "known_error": "It was 4% from the measured density (root mean square) in 45 oxide glasses and dense films.", "g_per_cm3": 3.08}, "thermal_conductivity": {"method": "Calculated by the harmonic theory of Allen and Feldman, in r²SCAN+rVV10 without spin, by our plane-wave PAW DFT code. That relaxed the cell's atoms again at its volume, to 0.003 eV/Å, and found its force constants by perturbation theory, at 500 eV and Γ. They were interpolated to 4×4×4 wavevectors, with the long-ranged forces of the Born charges. A mode's diffusivity sums its couplings to the others by the heat flux, and we gave that sum's delta function a Gaussian's standard deviation of 1.7 meV, which is four spacings of the lower half of the modes. The modes have Bose–Einstein statistics, and the structure is frozen at every temperature. Anharmonicity, the long free paths of sound waves, any electrons' heat and a film's interfaces are left out.", "known_error": "It usually reads low, and it failed its check on films. For about 55 bulk oxide glasses at room temperature, it gave a median 0.8 of the measured value, and 0.65 to 1.1 for eight in ten. About a quarter of those were measured as diffusivities, which we multiplied by our own heat capacities. For 19 oxide and nitride films the median was 0.8 too, but that range was 0.5 to 1.6, and it predicted the changes between one laboratory's films no better than assuming none. In–Zn and In–Ga–Zn oxides read 0.45 to 0.75, and no oxide of Hf or Zr could be checked. Other temperatures are nearly unchecked, and the cold values can be much lower still, as Si₃N₄'s was at 100 K.", "cautions": ["Some of these results are doubtful; see the notes after them."], "at_300_k_w_per_m_k": 1.37, "along_x_y_and_z_at_300_k_w_per_m_k": [1.46, 1.39, 1.27], "by_temperature_w_per_m_k": {"100 K": 0.516, "150 K": 0.827, "200 K": 1.06, "250 K": 1.24, "300 K": 1.37, "400 K": 1.54, "500 K": 1.64, "600 K": 1.71}, "notes_on_the_results": {"cautions": ["In this cell, halving or doubling the Gaussian changes the value at 100 K by 13%."]}}, "dielectric_response": {"method": "Perturbation theory in r²SCAN+rVV10 by our DFT code, on a shifted 2×2×2 mesh, with the ions' part from the harmonic modes at Γ. One soft mode can dominate that part in a cell.", "known_error": "These weren't themselves checked against measurements. In 356 oxide cells both constants were a median 2% above those of a method in VASP, whose static constant erred by about 25% against measured oxides. That one was 1.6 to 1.8 times too high for five of nine films with much La or Zr, and only 0.4 to 0.6 of the four highest measured constants, those of Nb₂O₅, SrTa₂O₆, LaLuO₃ and a bismuth borate.", "electronic_dielectric_constant": 3.47, "static_dielectric_constant": 9.23, "mean_born_charges_e": {"Al": 2.77, "N": -2.33, "O": -1.98, "Si": 3.15}}, "run_times": ["r²SCAN+rVV10 relaxation, perturbation theory with a field and Allen–Feldman sums in our DFT code (99 atoms): 475 s on 16 vCPUs (Intel Xeon)."]}